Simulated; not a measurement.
{"formula": "FePdSi", "space_group": "P4/nmm", "property": "plasma frequency and Fermi velocity", "method": {"name": "r²SCAN", "program": "The DFT code and BoltzTraP2 26.3.1", "known_error": "In our tests on 28 metals, its plasma frequencies missed the measured ones by 13% in the median and were mostly too high, most of all in the magnets Fe and FeSn, at 1.7 and 2.6 times the measured."}, "notes": ["BoltzTraP2 interpolated the bands from 581 irreducible k-points. The sums over the Fermi surface are at 300 K, without spin–orbit coupling. The plasma frequency is Drude's, unscreened. All electrons are taken to have one mean free path λ, which isn't calculated. Correlations that make electrons heavier are left out.", "These are the figures of the magnetic order that is given, and can change much with that order.", "The remaining notes are on the crystal's structure and ground state.", "r²SCAN puts the magnetic metals Cr, Fe and Co too low in energy beside many of their compounds, so one that has been made can seem unstable, most of all where that element is among its competing phases.", "r²SCAN can give a metal moments that are too large, or that the real one lacks, and can choose the wrong order."], "structure": {"origin_choice": 2, "cell": {"a": 3.526, "c": 6.272}, "sites": [["Fe", "2a", 0.75, 0.25, 0], ["Pd", "2c", 0.25, 0.25, 0.3655], ["Si", "2c", 0.25, 0.25, 0.7478]], "relaxed_in": "r²SCAN", "starting_structure": "a calculated one from the Alexandria database"}, "values": {"plasma_frequency_eV": 2.66, "rms_fermi_velocity_1e5_m_per_s": 4.06, "resistivity_times_mean_free_path_1e-16_ohm_m2": 34.7, "lowest_plasma_frequency_eV": 2.34, "highest_plasma_frequency_eV": 2.8, "resistivity_times_mean_free_path_along_best_axis_1e-16_ohm_m2": 30.7, "resistivity_times_mean_free_path_along_worst_axis_1e-16_ohm_m2": 46.5, "spin_polarisation_of_current_percent": 40}, "ground_state": {"method": "r²SCAN", "program": "dft", "energy_above_hull_meV_per_atom": 85, "magnetic_order": "ferromagnetic"}, "notes_on_the_results": {"notes": ["The plasma frequency is 2.80 eV in the ab plane and 2.34 along c, with a root mean square of 2.66.", "The resistivity times λ is 30.7 × 10⁻¹⁶ Ω m² in the ab plane and 46.5 along c, with a harmonic mean of 34.7.", "The mean plasma frequency is 2.22 eV for the majority spin and 1.46 eV for the minority spin, which add in squares. In these sums the two spins have 0.04 and 0.17 states per eV and atom, with root-mean-square velocities of 7.46 and 2.51 × 10⁵ m/s. With one relaxation time, the current's spin polarisation is 40%, in favour of the majority spin."]}, "run_times": {"this_property": ["r²SCAN single point with band energies (6 atoms, 1,152 k-points, bands at 105 k-points, spin-polarised): 50 s on 4 vCPUs (Intel Xeon).", "r²SCAN single point with band energies, 4 runs (6 atoms, 1,152 k-points, spin-polarised): from 9 s (bands at 252 k-points) to 13 s (bands at 581 k-points) on 16 vCPUs (AMD EPYC), summing to 47 s.", "BoltzTraP2, band interpolation and Boltzmann transport, 3 runs (6 atoms, 9 bands): from 11 s (105 irreducible k-points) to 13 s (252 irreducible k-points) on 4 vCPUs (Intel Xeon), summing to 35 s.", "Together these used 18 vCPU-minutes."]}}